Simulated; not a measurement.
{"series": "Selective deposition: a layer of each inhibitor on bare Cu(110)", "what_changes": "the inhibitor", "about": "These values are gathered from the members' own records, and the series may have further members that aren't given here. A pair of members is compared in the methods that have both. The methods disagree on it if two put it in opposite orders, each by more than any stated margin, and it's otherwise too close to tell if one is within that margin. Signs are counted likewise. A percentage is null where the mean size is within the margin. Agreement between methods doesn't show that they're right.", "quantities": [{"quantity": "the energy of adding the first molecule, in eV", "methods_and_checks": ["Plane-wave PAW DFT on slabs in the DFT code, with no zero-point terms. Learned potentials proposed the packings, r²SCAN+rVV10 relaxed them, and any other method is a single point on those. Each energy is that of its own equation, and the full layer is by our own criterion. A lower packing may exist. This method's transition states missed our check against measurements: r²SCAN+rVV10 put 18 of 19, mostly of small molecules on silicon and metals, lower against the gas than experiments do, and was off by 0.38 eV on average (76% of their mean size, or 3.7 decades in a rate at 250 °C), and rev-vdW-DF2 by 0.30 eV (59%). A second check judged r²SCAN+rVV10's mean errors by pass marks that we fixed beforehand. Its measurements are mostly of small molecules, and its desorptions mostly of weakly bound ones, near 200 K. The 55 free-energy barriers to desorption from metals were 22% off, mostly too high, which passes, but is no better than guessing one value for all (rev-vdW-DF2 was 30% off, mostly too low, and misses). Without Au and Ag r²SCAN+rVV10's error is 32%, which would miss. The 31 on bare oxides and graphite were 18% off, which passes (rev-vdW-DF2 was 29% off, and misses). The 20 prefactors of desorption were 1.5 decades off, mostly too high, which only just passes, but is no better than guessing one value for all. The 16 free-energy barriers to a first reaction on metals were 26% off, mostly too low, which misses (rev-vdW-DF2 was 26% off, mostly too low, and misses). The 14 free-energy barriers to a layer's decomposition on metals were 51% off, mostly too high, which misses, and is no better than guessing one value for all (rev-vdW-DF2 was 50% off, and misses). The worst was four times too high, in a perfect layer that left its fragments no free site, and 3 more layers gave no value. The 10 chances that a precursor reacts at a collision were 4.2 decades off, too high in 8, which misses, and is no better than guessing one value for all (rev-vdW-DF2 was 4.0 decades off, too high in 8, and misses). About half of those references are our estimates from the dose that saturates a face, whereas the calculation is for its best site. The 12 chances that H₂ or CH₄ reacts at a collision with a metal were 1.6 decades off, too high in 12, which passes (rev-vdW-DF2 was 1.0 decades off, too high in 10, and passes). The 43 full layers' densities were 27% off, which misses. On metals the outcome was right for 42 of 43 molecules that react on heating, and 18 of 27 that leave whole, which misses. Another 5 of its slowest cases hadn't ended. No rate was checked for a precursor of Mo, Ru or Hf, on a native oxide, or for any precursor on a layer. The agreement is also counted without RPBE, for lack of a dispersion term. These are calculated steps on ideal slabs, and no forecast of whether or where a film grows, even where the methods agree. A rule that we built on such steps called 22 of 50 published cases of selective deposition rightly (44%), where always saying “no selectivity” gets 25."], "members": [{"member": "BuSH [butanethiol]", "note": "BuSH → C₄H₉S* + ½ H₂ (scission of its S–H bond), up to 5.6 per nm².", "r²SCAN+rVV10": -2.01, "rev-vdW-DF2": -1.66, "optB88-vdW": -1.75, "RPBE": -0.55}, {"member": "SiMe₃(NMe₂) [(dimethylamino)trimethylsilane]", "note": "SiMe₃(NMe₂) → SiC₅H₁₄N* + ½ H₂ (scission of one of its C–H bonds), up to 1.9 per nm².", "r²SCAN+rVV10": -1.01, "rev-vdW-DF2": -0.56, "optB88-vdW": -0.63, "RPBE": 1.06}, {"member": "aniline", "note": "aniline → C₆H₆N* + ½ H₂ (scission of its N–H bond), up to 3.7 per nm².", "r²SCAN+rVV10": -1.42, "rev-vdW-DF2": -0.94, "optB88-vdW": -0.98, "RPBE": 0.63}], "agreement": {"margin": 0.03, "all methods but RPBE": {"on_each_member's_sign": {"agree": 3, "disagree": 0}, "on_each_pair's_order": {"agree": 3, "disagree": 0}}, "all methods": {"on_each_member's_sign": {"agree": 1, "disagree": 2}, "on_each_pair's_order": {"agree": 3, "disagree": 0}}, "rev-vdW-DF2 against r²SCAN+rVV10": {"on_each_member's_sign": {"agree": 3, "disagree": 0}, "on_each_pair's_order": {"agree": 3, "disagree": 0}, "mean_difference": 0.427, "mean_absolute_difference_as_percent_of_the_mean_size": 28.8, "mean_absolute_difference_in_changes_between_members_as_percent_of_their_mean_size": 13.0}, "optB88-vdW against r²SCAN+rVV10": {"on_each_member's_sign": {"agree": 3, "disagree": 0}, "on_each_pair's_order": {"agree": 3, "disagree": 0}, "mean_difference": 0.36, "mean_absolute_difference_as_percent_of_the_mean_size": 24.3, "mean_absolute_difference_in_changes_between_members_as_percent_of_their_mean_size": 18.0}, "RPBE against r²SCAN+rVV10": {"on_each_member's_sign": {"agree": 1, "disagree": 2}, "on_each_pair's_order": {"agree": 3, "disagree": 0}, "mean_difference": 1.86, "mean_absolute_difference_as_percent_of_the_mean_size": 125.7, "mean_absolute_difference_in_changes_between_members_as_percent_of_their_mean_size": 61.0}}}, {"quantity": "the mean energy of adding a molecule, up to the full layer, in eV", "methods_and_checks": ["Plane-wave PAW DFT on slabs in the DFT code, with no zero-point terms. Learned potentials proposed the packings, r²SCAN+rVV10 relaxed them, and any other method is a single point on those. Each energy is that of its own equation, and the full layer is by our own criterion. A lower packing may exist. This method's transition states missed our check against measurements: r²SCAN+rVV10 put 18 of 19, mostly of small molecules on silicon and metals, lower against the gas than experiments do, and was off by 0.38 eV on average (76% of their mean size, or 3.7 decades in a rate at 250 °C), and rev-vdW-DF2 by 0.30 eV (59%). A second check judged r²SCAN+rVV10's mean errors by pass marks that we fixed beforehand. Its measurements are mostly of small molecules, and its desorptions mostly of weakly bound ones, near 200 K. The 55 free-energy barriers to desorption from metals were 22% off, mostly too high, which passes, but is no better than guessing one value for all (rev-vdW-DF2 was 30% off, mostly too low, and misses). Without Au and Ag r²SCAN+rVV10's error is 32%, which would miss. The 31 on bare oxides and graphite were 18% off, which passes (rev-vdW-DF2 was 29% off, and misses). The 20 prefactors of desorption were 1.5 decades off, mostly too high, which only just passes, but is no better than guessing one value for all. The 16 free-energy barriers to a first reaction on metals were 26% off, mostly too low, which misses (rev-vdW-DF2 was 26% off, mostly too low, and misses). The 14 free-energy barriers to a layer's decomposition on metals were 51% off, mostly too high, which misses, and is no better than guessing one value for all (rev-vdW-DF2 was 50% off, and misses). The worst was four times too high, in a perfect layer that left its fragments no free site, and 3 more layers gave no value. The 10 chances that a precursor reacts at a collision were 4.2 decades off, too high in 8, which misses, and is no better than guessing one value for all (rev-vdW-DF2 was 4.0 decades off, too high in 8, and misses). About half of those references are our estimates from the dose that saturates a face, whereas the calculation is for its best site. The 12 chances that H₂ or CH₄ reacts at a collision with a metal were 1.6 decades off, too high in 12, which passes (rev-vdW-DF2 was 1.0 decades off, too high in 10, and passes). The 43 full layers' densities were 27% off, which misses. On metals the outcome was right for 42 of 43 molecules that react on heating, and 18 of 27 that leave whole, which misses. Another 5 of its slowest cases hadn't ended. No rate was checked for a precursor of Mo, Ru or Hf, on a native oxide, or for any precursor on a layer. The agreement is also counted without RPBE, for lack of a dispersion term. These are calculated steps on ideal slabs, and no forecast of whether or where a film grows, even where the methods agree. A rule that we built on such steps called 22 of 50 published cases of selective deposition rightly (44%), where always saying “no selectivity” gets 25."], "members": [{"member": "BuSH [butanethiol]", "note": "BuSH → C₄H₉S* + ½ H₂ (scission of its S–H bond), up to 5.6 per nm².", "r²SCAN+rVV10": -1.83, "rev-vdW-DF2": -1.57, "optB88-vdW": -1.71, "RPBE": -0.25}, {"member": "SiMe₃(NMe₂) [(dimethylamino)trimethylsilane]", "note": "SiMe₃(NMe₂) → SiC₅H₁₄N* + ½ H₂ (scission of one of its C–H bonds), up to 1.9 per nm².", "r²SCAN+rVV10": -0.92, "rev-vdW-DF2": -0.5, "optB88-vdW": -0.62, "RPBE": 1.24}, {"member": "aniline", "note": "aniline → C₆H₆N* + ½ H₂ (scission of its N–H bond), up to 3.7 per nm².", "r²SCAN+rVV10": -1.19, "rev-vdW-DF2": -0.86, "optB88-vdW": -0.99, "RPBE": 0.51}], "agreement": {"margin": 0.03, "all methods but RPBE": {"on_each_member's_sign": {"agree": 3, "disagree": 0}, "on_each_pair's_order": {"agree": 3, "disagree": 0}}, "all methods": {"on_each_member's_sign": {"agree": 1, "disagree": 2}, "on_each_pair's_order": {"agree": 3, "disagree": 0}}, "rev-vdW-DF2 against r²SCAN+rVV10": {"on_each_member's_sign": {"agree": 3, "disagree": 0}, "on_each_pair's_order": {"agree": 3, "disagree": 0}, "mean_difference": 0.337, "mean_absolute_difference_as_percent_of_the_mean_size": 25.6, "mean_absolute_difference_in_changes_between_members_as_percent_of_their_mean_size": 17.6}, "optB88-vdW against r²SCAN+rVV10": {"on_each_member's_sign": {"agree": 3, "disagree": 0}, "on_each_pair's_order": {"agree": 3, "disagree": 0}, "mean_difference": 0.207, "mean_absolute_difference_as_percent_of_the_mean_size": 15.7, "mean_absolute_difference_in_changes_between_members_as_percent_of_their_mean_size": 19.8}, "RPBE against r²SCAN+rVV10": {"on_each_member's_sign": {"agree": 1, "disagree": 2}, "on_each_pair's_order": {"agree": 3, "disagree": 0}, "mean_difference": 1.81, "mean_absolute_difference_as_percent_of_the_mean_size": 138.1, "mean_absolute_difference_in_changes_between_members_as_percent_of_their_mean_size": 63.7}}}]}